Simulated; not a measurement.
{"formula": "NpSnBr6", "space_group": "P-31c", "property": "magnetic ground state among collinear orders", "method": {"name": "r²SCAN+U (U = 1 eV on Np)", "program": "dft", "known_error": "Our tests don't give its error for the magnetic order of a compound of Np or Pu, and it can choose the wrong order, or give one to a crystal that really has none."}, "notes": ["The moments are spins alone, and a site's is that within a sphere whose radius is about 0.4 of its atom's shortest bond.", "The values with spin–orbit coupling rest on a further run, with no atom moved and the spins started along c. All the others leave it out. A small change in an actinide's spin doesn't show that the coupling matters little.", "The moments on neptunium are the spins alone, without the orbital moment, which opposes the spin and is usually as large or larger. The real moments on neptunium, and their order, may be quite different, or they may vanish."], "caution": "Some of these results are doubtful; see the notes after them.", "values": {"magnetic_order": "ferromagnetic", "kind_of_order_is_decided_in_this_method": false, "net_moment_μB_per_formula_unit": 3.0, "magnetisation_T": 0.12, "site_moments_μB": {"Np": 3.01, "Br": -0.03}, "with_spin_orbit": {"sizes_of_spin_moments_μB": {"Np": 2.86}, "net_spin_moment_μB_per_formula_unit": 2.88}, "without_it_on_the_same_k_points": {"sizes_of_spin_moments_μB": {"Np": 3.01}, "net_spin_moment_μB_per_formula_unit": 3.0}, "list_of_orders": [{"order": "spins opposed in 2/3 of the Np–Np pairs at 7.05 Å and 1/3 at 7.70 Å", "energy_meV_per_magnetic_atom": -0.6}, {"order": "spins opposed in none of the Np–Np pairs at 7.05 Å and all at 7.70 Å", "energy_meV_per_magnetic_atom": -0.4}, {"order": "spins opposed in 2/3 of the Np–Np pairs at 7.05 Å and 2/3 at 7.70 Å", "energy_meV_per_magnetic_atom": -0.1}, {"order": "spins opposed in 2/3 of the Np–Np pairs at 7.05 Å and half at 7.70 Å", "energy_meV_per_magnetic_atom": 0.0}, {"order": "parallel spins", "energy_meV_per_magnetic_atom": 0}]}, "structure": {"cell": {"a": 7.048, "c": 13.082}, "sites": [["Np", "2c", "1/3", "2/3", 0.25], ["Sn", "2b", 0, 0, 0], ["Br", "12i", 0.004, 0.3496, 0.1285]], "relaxed_in": "r²SCAN+U (U = 1 eV on Np)", "starting_structure": "a calculated one, made by putting other elements into a structure from the Materials Project or the Crystallography Open Database and relaxing it with the learned potential PET-OMat"}, "ground_state": {"method": "r²SCAN+U", "program": "dft", "energy_above_hull_meV_per_atom": 76}, "notes_on_the_results": {"notes": ["By their coarse meshes of k-points, the list's energies can be several meV off.", "The magnetic order is undecided, since the lowest states are too close to rank with confidence. One of them has opposed spins and no net moment, and the values are for another. The spins lie 7.0 Å or more apart and hardly couple, so they would be paramagnetic at all but the lowest temperatures.", "This is the lowest state found from six collinear starts. The list's distances and energies, per Np, are from rougher runs with fewer k-points, on the structure relaxed from parallel spins. With the full k-points, and relaxed only where that promised a gain, the best other state lies within 0.1 meV per Np of it. The gap depends on the order: in r²SCAN+U and on the same k-points, another state, with opposed spins and no net moment, has a gap that is 0.13 eV wider. The list leaves out further states, from +0.1 up.", "The electrons with a U may settle in several states, and this is the lowest that a search found in this cell. A run that starts from free atoms' orbitals, with high parallel spins, ends instead in a metal. That lies 67 meV per atom above the lowest state that a search of the orbitals finds, with both on a starting guess that a learned potential had relaxed and DFT hadn't."]}}